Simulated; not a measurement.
{"material": "amorphous Al₅₃Ba₄₇ oxide", "nominal_atomic_percent": {"Al": 23.4, "Ba": 20.75, "O": 55.85}, "how_its_cells_were_made": "The learned potential PET-MAD-S 1.6 cooled 6 melts of about 102 atoms (starting temperature 3800 to 4300 K) at 84 to 94 K/ps, with its pressure corrected to DFT's, to 45% of their starting temperature, and then to 300 K in a few ps. VASP, in r²SCAN+rVV10 without spin, then relaxed each glass's atoms and volume at 0 K. Springs kept the hot anions from pairing. So fast a quench leaves more disorder than a real glass has, and the composition may really crystallise or unmix.", "cell": "Number 2 of 6. One cell's values scatter about the glass's.", "atoms_in_the_cell": {"Al": 24, "Ba": 21, "O": 57}, "structure": {"method": "A learned potential's quench, last relaxed in r²SCAN+rVV10 by our DFT code.", "cubic_cell_side_angstrom": 11.887, "positions_angstrom": {"Al": [[0.52, 10.74, 9.62], [9.69, 9.47, 9.51], [4.74, 7.31, 4.27], [9.44, 10.38, 3.79], [2.75, 7.19, 7.79], [5.34, 11.52, 10.38], [5.62, 8.43, 7.1], [2.16, 5.32, 5.53], [7.65, 4.78, 9.21], [10.76, 3.4, 2.09], [5.57, 0.94, 1.46], [7.48, 6.15, 11.85], [2.78, 2.35, 6.24], [7.13, 10.48, 7.91], [8.73, 1.13, 2.21], [5.45, 6.52, 1.47], [0.07, 1.49, 7.75], [10.92, 5.44, 4.4], [10.16, 4.64, 11.25], [8.2, 7.47, 9.03], [2.38, 8.41, 4.6], [9.38, 11.33, 6.79], [0.68, 9.78, 3.13], [2.4, 0.59, 10.16]], "Ba": [[4.76, 3.12, 11.08], [5.58, 1.4, 7.46], [9.61, 7.56, 2.17], [3.27, 9.75, 1.22], [6.57, 3.72, 2.86], [4.78, 7.69, 10.45], [1.85, 5.74, 2.35], [0.33, 7.78, 10.56], [1.69, 4.07, 9.54], [10.73, 5.14, 7.84], [7.48, 10.11, 0.54], [2.71, 10.81, 6.99], [5.98, 10.78, 4.32], [11.8, 0.58, 4.47], [11.85, 0.69, 0.53], [7.88, 6.12, 5.39], [11.45, 8.42, 6.34], [5.03, 4.8, 7.01], [8.73, 2.31, 5.36], [2.86, 1.51, 3.05], [8.67, 1.42, 10.28]], "O": [[7.13, 8.57, 8.03], [8.04, 9.58, 3.16], [6.7, 11.54, 9.26], [4.51, 7.39, 7.93], [7.18, 6.29, 10.12], [10.87, 10.4, 10.4], [3.98, 0.3, 9.48], [0.75, 9.54, 8.42], [9.94, 10.32, 5.5], [8.18, 5.9, 7.93], [9.16, 0.49, 0.64], [3.77, 1.04, 5.55], [3.84, 6.91, 0.98], [9.17, 2.8, 2.66], [7.0, 1.06, 2.46], [9.04, 4.05, 9.96], [9.0, 10.51, 8.29], [5.95, 0.81, 11.61], [10.03, 6.96, 4.51], [6.79, 7.54, 0.85], [5.66, 6.3, 3.19], [6.7, 3.72, 5.45], [5.1, 10.02, 11.21], [10.49, 0.77, 7.05], [2.32, 8.21, 6.41], [2.71, 3.71, 5.08], [1.21, 1.56, 6.43], [6.15, 5.1, 0.57], [11.52, 5.45, 10.49], [1.31, 11.19, 2.31], [2.34, 7.07, 9.49], [10.03, 4.37, 5.45], [5.82, 7.61, 5.59], [10.69, 3.29, 0.33], [7.66, 11.7, 6.55], [2.35, 5.56, 7.24], [1.27, 9.93, 4.81], [6.41, 3.6, 8.98], [10.84, 9.75, 2.92], [0.18, 2.31, 2.6], [0.97, 0.46, 8.94], [3.17, 6.5, 4.57], [4.0, 8.89, 3.96], [3.48, 2.88, 7.76], [8.41, 8.71, 10.44], [5.45, 10.18, 7.06], [10.0, 7.88, 8.7], [2.32, 2.04, 11.09], [0.6, 5.82, 5.03], [9.39, 0.24, 3.58], [9.12, 5.76, 0.3], [4.72, 2.47, 1.65], [1.74, 10.98, 10.91], [1.46, 8.19, 2.95], [11.6, 2.96, 8.54], [11.09, 5.05, 2.68], [4.65, 11.55, 2.19]]}}, "density": {"method": "The volume that VASP's r²SCAN+rVV10 gave after the learned potential's quench.", "known_error": "It was 4% from the measured density (root mean square) in 45 oxide glasses and dense films.", "g_per_cm3": 4.39}, "thermal_conductivity": {"method": "Calculated by the harmonic theory of Allen and Feldman, in r²SCAN+rVV10 without spin, by our plane-wave PAW DFT code. That relaxed the cell's atoms again at its volume, to 0.003 eV/Å, and found its force constants by perturbation theory, at 500 eV and Γ. They were interpolated to 4×4×4 wavevectors, with the long-ranged forces of the Born charges. A mode's diffusivity sums its couplings to the others by the heat flux, and we gave that sum's delta function a Gaussian's standard deviation of 1 meV, which is four spacings of the lower half of the modes. The modes have Bose–Einstein statistics, and the structure is frozen at every temperature. Anharmonicity, the long free paths of sound waves, any electrons' heat and a film's interfaces are left out.", "known_error": "It usually reads low, and it failed its check on films. For about 55 bulk oxide glasses at room temperature, it gave a median 0.8 of the measured value, and 0.65 to 1.1 for eight in ten. About a quarter of those were measured as diffusivities, which we multiplied by our own heat capacities. For 19 oxide and nitride films the median was 0.8 too, but that range was 0.5 to 1.6, and it predicted the changes between one laboratory's films no better than assuming none. In–Zn and In–Ga–Zn oxides read 0.45 to 0.75, and no oxide of Hf or Zr could be checked. Other temperatures are nearly unchecked, and the cold values can be much lower still, as Si₃N₄'s was at 100 K.", "at_300_k_w_per_m_k": 0.605, "along_x_y_and_z_at_300_k_w_per_m_k": [0.691, 0.568, 0.555], "by_temperature_w_per_m_k": {"100 K": 0.334, "150 K": 0.443, "200 K": 0.517, "250 K": 0.569, "300 K": 0.605, "400 K": 0.65, "500 K": 0.676, "600 K": 0.692}}, "dielectric_response": {"method": "Perturbation theory in r²SCAN+rVV10 by our DFT code, on a shifted 2×2×2 mesh, with the ions' part from the harmonic modes at Γ. One soft mode can dominate that part in a cell.", "known_error": "These weren't themselves checked against measurements. In 356 oxide cells both constants were a median 2% above those of a method in VASP, whose static constant erred by about 25% against measured oxides. That one was 1.6 to 1.8 times too high for five of nine films with much La or Zr, and only 0.4 to 0.6 of the four highest measured constants, those of Nb₂O₅, SrTa₂O₆, LaLuO₃ and a bismuth borate.", "electronic_dielectric_constant": 3.07, "static_dielectric_constant": 11.7, "mean_born_charges_e": {"Al": 2.49, "Ba": 2.6, "O": -2.0}}, "run_times": ["r²SCAN+rVV10 relaxation, perturbation theory with a field and Allen–Feldman sums in our DFT code (102 atoms): 549 s on 16 vCPUs (AMD EPYC)."]}